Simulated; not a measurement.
{"formula": "MnFeTi2O6", "space_group": "P1", "property": "spontaneous polarisation and its reversal", "method": {"name": "r²SCAN+U (U = 1.7 eV on Mn, 2.5 eV on Fe and 1.4 eV on Ti), by the Berry phase along a path from a relaxed non-polar structure, at 0 K", "program": "The DFT code, with our own scripts for that structure, the path, the branch and the barrier", "known_error": "The error of these figures isn't known, since our tests against measurement counted no such run."}, "notes": ["Of six far references that were found, DFT was given only the two that a learned potential, PET-OMat, chose after relaxing each itself. No value here is the potential's.", "References were sought only in the cell of the crystal's magnetic order. An antipolar order that needs a larger cell wasn't tried, and could lie far lower, even below the crystal.", "The search can miss a real ferroelectric, as in our tests it did NaNO₂, which reverses by turning its groups.", "The remaining notes are on the crystal's structure and ground state.", "In our tests on oxides, the gap in r²SCAN with a U missed measured ones by 0.5 eV on average, and was about as often too wide as too narrow.", "r²SCAN+U can choose the wrong magnetic order, or give one to a crystal that really has none."], "caution": "Some of these results are doubtful; see the notes after them.", "values": {"spontaneous_polarisation_μC_per_cm2": null, "switching_barrier_upper_bound_meV_per_atom": null, "polar_well_depth_upper_bound_meV_per_atom": null, "ideal_switching_field_upper_bound_MV_per_cm": null}, "structure": {"cell": {"a": 5.111, "b": 5.114, "c": 5.552, "alpha": 91.15, "beta": 116.32, "gamma": 119.56}, "sites": [["Mn", "1a", 0, 0, 0], ["Fe", "1a", 0.4272, 0.7105, 0.1435], ["Ti", "1a", 0.0097, 0.5025, 0.5165], ["Ti", "1a", 0.425, 0.2095, 0.6349], ["O", "1a", 0.214, 0.7911, 0.3442], ["O", "1a", 0.2371, 0.9198, 0.8094], ["O", "1a", 0.4953, 0.5729, 0.8197], ["O", "1a", 0.5533, 0.4064, 0.348], ["O", "1a", 0.8862, 0.3109, 0.808], ["O", "1a", 0.9438, 0.1364, 0.3464]], "relaxed_in": "r²SCAN+U (U = 1.7 eV on Mn, 2.5 eV on Fe and 1.4 eV on Ti)", "starting_structure": "a calculated one from the Materials Project"}, "ground_state": {"method": "r²SCAN+U", "program": "dft", "energy_above_hull_meV_per_atom": 0, "magnetic_order": "antiferromagnetic"}, "notes_on_the_results": {"notes": ["Those differ slightly, which adds to the error of any difference between the runs, and can by itself fail a check.", "This run failed a check, so its figures are only in these notes, as calculated, and aren't given as values. The route that was found is so long and so high that it says little of the crystal's own polarisation.", "The polarisation came out as 80.2 μC/cm², along [−1 −0.01 −0.05]. The polarisation is the change from the reference, a non-polar structure halfway to the reversed crystal, on the one branch that the Berry phase follows over 10 points of a path from there to the crystal, which are interpolated and not relaxed. It is the charge that this route carries, and one that moves other atoms, or turns whole molecules, can give another size or the opposite sign.", "Relaxed with its symmetry held, the reference has space group P-1, and came out 451 meV per atom above the crystal.", "With its own axes and origin, it has a = 5.094 Å, b = 5.094 Å, c = 5.265 Å, alpha = 77.31°, beta = 66.9° and gamma = 86.93°, with Mn at 1a (0, 0, 0), Fe at 1f (0.5, 0, 0.5), Ti at 1e (0.5, 0.5, 0), Ti at 1h (0.5, 0.5, 0.5), O at 2i (0.2359, 0.7069, 0.8196), O at 2i (0.2455, 0.3345, 0.3879) and O at 2i (0.4317, 0.2142, 0.8286).", "From the reference to the crystal, the crystal's sites move along the polarisation by Mn +0.05, Fe 0.00, Ti1 +0.04, Ti2 +1.26, O1 +0.25, O2 −0.08, O3 −0.32, O4 +0.48, O5 −0.07 and O6 −0.26 Å, measured from the mean of the O atoms. The largest shift in any direction is 1.52 Å, of Fe.", "Barrier to reversal: at most 476 meV per atom, at 60% of the way from the crystal to the reference. The points between the two are interpolated and not relaxed, so the hump may be far smaller or absent on a better path, and another route could be easier. Without the hump, the barrier would be the reference's own height.", "Ideal switching field: at most 238 MV/cm, from the path's steepest slope of the energy against the polarisation, with the whole crystal turning over at once. Real crystals switch at far lower fields, by moving the walls between domains, if they don't break down first.", "The path has a gap at every point that was calculated, and the reference's is 1.31 eV.", "Another reference, in space group C2/m, lies 421 meV per atom above the crystal. It gives no polarisation, since a point on the way to it couldn't be calculated.", "The lowest reference did relax, but we give no depth for the polar well where a calculation on its route failed or is in doubt.", "The search found only far references, which take a large shear, or a shift of over 1.2 Å for some atom or 0.56 Å as a root mean square. A real crystal may well not switch by so long a route.", "With a U this crystal's electrons have several states, which weren't searched again in the reference. That could therefore lie lower, so its energy, the well's depth and the field aren't given as values. Where a reference slides back into the crystal, it is relaxed again from a symmetric filling of the orbitals, which can leave it tens of meV per atom too high.", "A path with a barrier of over 300 meV per atom doesn't show that a field could reverse the crystal."]}, "run_times": {"this_property": ["The learned potential PET-OMat, screening of polarisation-switching paths (20 atoms, 6 paths): 37 s on 4 vCPUs (Intel Xeon).", "r²SCAN+U relaxation, 2 runs (20 atoms, 48 k-points, spin-polarised): 22 s (2 steps) and 55 s (13 steps) on 16 vCPUs (AMD EPYC).", "r²SCAN+U single point (20 atoms, 168 k-points, spin-polarised): 30 s on 16 vCPUs (AMD EPYC).", "r²SCAN+U relaxation, with its SCF unconverged, 3 runs (20 atoms, spin-polarised): from 85 s (48 k-points) to 5.0 min (196 k-points) on 16 vCPUs, summing to 9.1 min.", "r²SCAN+U relaxation (20 atoms, 48 k-points, spin-polarised, 25 steps): 28 min on 16 vCPUs (AMD EPYC).", "r²SCAN+U relaxation, 2 runs (20 atoms, spin-polarised): 8.9 min (96 k-points, 8 steps) and 9.7 min (196 k-points, 2 steps) on 32 vCPUs.", "r²SCAN+U single point with band energies, 3 runs (20 atoms, 196 k-points, spin-polarised): from 8.1 min (bands at 30 k-points) to 11 min (bands at 320 k-points) on 16 vCPUs (AMD EPYC), summing to 28 min.", "r²SCAN+U single point with Berry-phase polarisation, with its SCF unconverged, 3 runs (20 atoms, 100 k-points, spin-polarised): 3.6 to 7.5 min each on 16 vCPUs, summing to 15 min.", "r²SCAN+U single point with Berry-phase polarisation, 2 runs (20 atoms, 100 k-points, spin-polarised): 3.7 to 5.8 min each on 16 vCPUs.", "r²SCAN+U single point with band energies, 3 runs (20 atoms, 168 k-points, spin-polarised): from 49 s (bands at 156 k-points) to 63 s (bands at 45 k-points) on 16 vCPUs, summing to 2.7 min.", "r²SCAN+U single point with Berry-phase polarisation, 9 runs (20 atoms, 100 k-points, spin-polarised): 18 to 52 s each on 16 vCPUs, summing to 4.2 min.", "Together these used 36 vCPU-hours."]}}